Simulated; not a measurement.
{"formula": "Ni2FeTe6", "space_group": "C2/m", "property": "plasma frequency and Fermi velocity", "method": {"name": "r²SCAN+rVV10", "program": "The DFT code and BoltzTraP2 26.3.1", "known_error": "In our tests on 28 metals, its plasma frequencies missed the measured ones by 13% in the median and were mostly too high, most of all in the magnets Fe and FeSn, at 1.7 and 2.6 times the measured."}, "notes": ["BoltzTraP2 interpolated the bands from 2770 irreducible k-points. The sums over the Fermi surface are at 300 K, without spin–orbit coupling. The plasma frequency is Drude's, unscreened. All electrons are taken to have one mean free path λ, which isn't calculated. Correlations that make electrons heavier are left out.", "These are the figures of the magnetic order that is given, and can change much with that order.", "The remaining notes are on the crystal's structure and ground state.", "r²SCAN+rVV10 can give a metal moments that are too large, or that the real one lacks, and can choose the wrong order."], "structure": {"cell": {"a": 12.909, "b": 3.801, "c": 8.517, "beta": 96.96}, "sites": [["Ni", "4i", 0.3321, 0, 0.6683], ["Fe", "2a", 0, 0, 0], ["Te", "4i", 0.0323, 0, 0.3026], ["Te", "4i", 0.3017, 0, 0.3619], ["Te", "4i", 0.3631, 0, 0.9764]], "relaxed_in": "r²SCAN+rVV10", "starting_structure": "a calculated one from the Alexandria database"}, "values": {"plasma_frequency_eV": 3.03, "rms_fermi_velocity_1e5_m_per_s": 4.35, "resistivity_times_mean_free_path_1e-16_ohm_m2": 25.5, "lowest_plasma_frequency_eV": 2.32, "highest_plasma_frequency_eV": 3.52, "resistivity_times_mean_free_path_along_best_axis_1e-16_ohm_m2": 19.6, "resistivity_times_mean_free_path_along_worst_axis_1e-16_ohm_m2": 39.2}, "ground_state": {"method": "r²SCAN+rVV10", "program": "dft", "energy_above_hull_meV_per_atom": 31, "magnetic_order": "antiferromagnetic"}, "notes_on_the_results": {"notes": ["The plasma frequency is 3.52 eV along b, 3.12 at 11° from the normal to the ab plane and 2.32 at 11° from a, with a root mean square of 3.03. On their own k-mesh, these sums have 0.43 states per eV and atom at the Fermi level.", "The resistivity times λ is 19.6 × 10⁻¹⁶ Ω m² along b, 24.4 at 19° from the normal to the ab plane and 39.2 at 19° from a, with a harmonic mean of 25.5."]}, "run_times": {"this_property": ["r²SCAN+rVV10 single point with band energies, 18 runs (18 atoms, 216 k-points, spin-polarised): from 1.9 min (bands at 60 k-points) to 6.2 min (bands at 347 k-points) on 16 vCPUs, summing to 68 min.", "BoltzTraP2, band interpolation and Boltzmann transport, 5 runs (18 atoms, 24 bands): from 5 s (60 irreducible k-points) to 53 s (2,770 irreducible k-points) on 4 vCPUs, summing to 81 s.", "Together these used 18 vCPU-hours."]}}